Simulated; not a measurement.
{"kind": "a ferroelectric domain wall in a random alloy", "material": "Hf₀.₆₂₅Zr₀.₃₇₅O₂", "phase": "the polar orthorhombic phase (Pca2₁), with its long axis a, its polar and spacer layers of oxygen stacked along b, and its polar axis c. Its non-polar parent is taken as the cubic fluorite", "condition": "on its own relaxed lattice", "wall": "180° wall on (010), with the tetragonal pattern reversed and the polar layers in register, which is locally Pbca", "domains": "B is A under the operation (a,b,−c) about a cation's site of the cubic fluorite. The tetragonal pattern is the oxygen columns' alternating shift along a.", "route": "As the wall moves, the threefold oxygens pass through the cations' plane, into the next tetrahedron along c. A layer that is half switched shears towards the monoclinic phase, and isn't counted as a form of this wall.", "method": "Plane-wave PAW DFT at 0 K, with no applied field and no zero-point energy, in the DFT code, whose builds are named with the runs below. The main method is r²SCAN+rVV10, on whose forces the structures were relaxed. The periodic cell has 168 sites and two walls, and is 35 Å long. It holds one random arrangement (number 2), with the guests spread evenly over the planes, and its lattice is the single domain's, relaxed in the host's shape. The wall's energy is the mean of four walls, from two cells in which the domains have changed places, so that the alloy's local preference for either domain cancels. One wall was then put at four places, 5.0 Å apart, which climbing elastic bands join. The learned potential PET-MAD proposed starts and steps. It relaxed 6 shaken copies of each single domain, 11 of each place of the wall and several starting paths for each band, and DFT tried the lowest. A copy of a single domain in which a row had reversed wasn't counted, though in a rich alloy one can be lower. The values in r²SCAN, PBEsol, LDA and HSE06 are single points on the main method's structures, stretched as each one's lattice of the pure host is, which tend to agree better than separate relaxations would. In a rich alloy the pure host's stretch leaves the other methods under stress. The DFT code's energies are on a shifted 2×2×1 k-mesh, at a cutoff of 540 eV (510 in HSE06). Its search for lower electronic states was on for each of those points, which were closed shells, without spin.", "numerical_checks": "One arrangement in a small cell is only a sample. Along one series of AlScN the wall's energy strayed from a smooth trend by up to about 20%. Barriers hold only for the cell that is named, since in AlN eight lone defects' effects on one changed by 100% of their mean size, on average, in a cell of twice the area.", "series": ["The 180° wall on (010), with the tetragonal pattern reversed and the polar layers in register, which is locally Pbca, moving so that the threefold oxygens pass through the cations' plane, into the next tetrahedron along c, in HfO₂ alloyed with Zr, in arrangement 2, changing the share of its Hf that is replaced", "The 180° wall on (010), with the tetragonal pattern reversed and the polar layers in register, which is locally Pbca, moving so that the threefold oxygens pass through the cations' plane, into the next tetrahedron along c, in HfO₂ with about 38% of its Hf replaced, in arrangement 2, changing the guests"], "lab_check": "No measured wall energy, barrier or binding energy was found for HfO₂ or ZrO₂, so these values are unchecked. Of the first twelve 180° walls calculated in Hf₀.₅Zr₀.₅O₂, the main method's lowest is the one that is locally Pbca, which is the one that has been imaged (PMC8814215). That is a weak test, since earlier calculations agree. A preprint's line scans find more La at two of HfO₂'s walls than in the domains (arXiv:2603.15041), and our mark, set beforehand, was that La paired with a vacancy binds by over 0.05 eV at more than half of the walls. It does so at four of the six that were calculated, one of them by only 0.07 eV, and the other two give no binding, since the vacancy hops. That too is weak, as it tests only a sign, and our rule for telling a hop was settled after those runs.", "wall_energy_mJ_per_m2": {"r²SCAN+rVV10": -31, "r²SCAN": -20, "PBEsol": -24, "LDA": -32, "HSE06": -12}, "mean_barrier_of_the_three_steps_in_both_directions_mJ_per_m2": {"r²SCAN+rVV10": 238, "r²SCAN": 246, "PBEsol": 234, "LDA": 249, "HSE06": 270}, "agreement": "The methods agree on the sign of the wall's energy, and span 62% of the largest value. The methods agree on the sign of the mean barrier to one step of the wall, and span 13% of the largest value.", "frame": "The wall lies in the xy plane, with the domain A above it and B below, and a step moves it upwards, so that B grows. From the non-polar parent, A's cations are shifted against its anions towards +x, and B's towards −x, and at a 90° wall both towards +z as well. A row is a line of atoms along x.", "steps": [{"band": 1, "cations_beside_the_oxygens_that_move": {"Zr": 3, "Hf": 5}, "barrier_upwards_and_downwards_eV": {"r²SCAN+rVV10": [0.796, 0.786], "r²SCAN": [0.826, 0.816], "PBEsol": [0.781, 0.772], "LDA": [0.816, 0.807], "HSE06": [0.904, 0.896]}}, {"band": 2, "cations_beside_the_oxygens_that_move": {"Hf": 5, "Zr": 3}, "barrier_upwards_and_downwards_eV": {"r²SCAN+rVV10": [0.791, 0.798], "r²SCAN": [0.822, 0.829], "PBEsol": [0.777, 0.783], "LDA": [0.813, 0.82], "HSE06": [0.899, 0.904]}}, {"band": 3, "cations_beside_the_oxygens_that_move": {"Zr": 3, "Hf": 5}, "barrier_upwards_and_downwards_eV": {"r²SCAN+rVV10": [0.78, 0.784], "r²SCAN": [0.811, 0.816], "PBEsol": [0.767, 0.771], "LDA": [0.802, 0.805], "HSE06": [0.892, 0.896]}}], "in_r²SCAN+rVV10": {"lattice_Å": {"a": 5.246, "b": 5.035, "c": 5.058}, "shift_between_the_domains_as_a_share_of_the_pure_host's": 1.008, "wall's_area_in_the_cell_Å2": 53.1, "pure_host's_wall_energy_mJ_per_m2": -39, "bonds_and_charges": {"about": "An ion's neighbours are the counter-ions within 1.27 times the mean of its three shortest bonds.", "in_a_single_domain": {"O": {"least_and_most_Bader_charge": [-1.37, -1.34]}, "Hf": {"ions_by_number_of_neighbours": {"7": 35}, "shortest_mean_longest_bond_Å": [2.025, 2.145, 2.241], "least_and_most_Bader_charge": [2.73, 2.73]}, "Zr": {"ions_by_number_of_neighbours": {"7": 21}, "shortest_mean_longest_bond_Å": [2.026, 2.158, 2.258], "least_and_most_Bader_charge": [2.69, 2.69]}}, "within_2.9_Å_of_the_walls": {"O": {"least_and_most_Bader_charge": [-1.37, -1.34]}, "Hf": {"ions_by_number_of_neighbours": {"7": 8}, "shortest_mean_longest_bond_Å": [2.03, 2.143, 2.211], "least_and_most_Bader_charge": [2.73, 2.73]}, "Zr": {"ions_by_number_of_neighbours": {"7": 8}, "shortest_mean_longest_bond_Å": [2.033, 2.156, 2.236], "least_and_most_Bader_charge": [2.69, 2.69]}}}, "about_the_shift_between_the_domains": "It's the oxygens' travel on this route, which grows as the polar distortion weakens."}, "gap_on_the_k-mesh,_which_misses_Γ,_in_a_single_domain_and_with_the_walls_eV": {"r²SCAN+rVV10": [4.81, 4.74], "HSE06": [5.92, 5.85]}, "structure_in_r²SCAN+rVV10": {"about": "The atoms within 2.9 Å of the plane where the domains were joined, in Å.", "cell": [[5.058, 5.246, 0.0], [-5.058, 5.246, 0.0], [0.013, 0.003, 35.174]], "atoms": ["O -0.621 1.942 -2.118", "O -3.168 5.907 -2.135", "O -0.632 4.572 -2.884", "O -0.611 7.191 -2.130", "O -3.161 0.654 -2.132", "O -5.682 4.566 -2.888", "Hf 0.022 0.176 -1.154", "Zr 2.550 2.448 -1.169", "Hf 0.027 5.421 -1.163", "Zr -2.511 2.442 -1.166", "O 1.274 1.374 0.213", "O -1.245 6.494 0.205", "O 1.250 3.882 -0.222", "O 3.779 4.004 -0.221", "O 1.283 6.602 0.221", "O -1.243 1.248 0.235", "O -3.810 3.879 -0.237", "O -1.266 3.990 -0.224", "Hf -0.018 2.804 1.155", "Zr -2.535 5.071 1.158", "Zr -0.017 8.041 1.160", "Hf 2.507 5.066 1.157", "O 0.640 1.953 2.879", "O -1.888 5.928 2.890", "O 0.626 4.580 2.119", "O 3.153 3.300 2.125", "O 0.628 7.200 2.898", "O -1.920 0.674 2.888", "O -4.420 4.575 2.118", "O -1.890 3.285 2.124"]}, "run_times": ["r²SCAN+rVV10 relaxation of the unit cell, with starts or steps proposed by the learned potential PET-MAD, and its Berry phases (12 atoms): 73 s on 8 vCPUs (AMD EPYC).", "r²SCAN+rVV10 relaxations and elastic bands of a clean wall in the DFT code, with starts or steps proposed by the learned potential PET-MAD (84 atoms): 2,595 s on 8 vCPUs (AMD EPYC).", "r²SCAN+rVV10 single points, with a search for lower electronic states (84 atoms): 558 s on 8 vCPUs (AMD EPYC).", "r²SCAN+rVV10 relaxations of the alloy's two single domains, in the DFT code, with starts or steps proposed by the learned potential PET-MAD (168 atoms): 212 s on 16 vCPUs (AMD EPYC).", "r²SCAN+rVV10 relaxations of the alloy with the wall at one place, in the DFT code, with starts or steps proposed by the learned potential PET-MAD, 5 runs (168 atoms): 140 to 259 s each on 16 vCPUs (AMD EPYC, Intel Xeon).", "r²SCAN+rVV10 elastic bands of one step of the wall, in the DFT code, with starts or steps proposed by the learned potential PET-MAD, 3 runs (168 atoms): 803 to 1,350 s each on 16 vCPUs (AMD EPYC).", "r²SCAN+rVV10 single points, with a search for lower electronic states (168 atoms): 4,766 s on 16 vCPUs (Intel Xeon).", "r²SCAN relaxation of the unit cell, with starts or steps proposed by the learned potential PET-MAD, and its Berry phases (12 atoms): 61 s on 8 vCPUs (AMD EPYC).", "r²SCAN single points, with a search for lower electronic states (168 atoms): 2,172 s on 16 vCPUs (AMD EPYC).", "PBEsol relaxation of the unit cell, with starts or steps proposed by the learned potential PET-MAD, and its Berry phases (12 atoms): 63 s on 8 vCPUs (AMD EPYC).", "PBEsol single points, with a search for lower electronic states (168 atoms): 1,223 s on 16 vCPUs (Intel Xeon).", "LDA relaxation of the unit cell, with starts or steps proposed by the learned potential PET-MAD, and its Berry phases (12 atoms): 55 s on 8 vCPUs (AMD EPYC).", "LDA single points, with a search for lower electronic states (168 atoms): 912 s on 16 vCPUs (Intel Xeon).", "HSE06 relaxation of the unit cell, with starts or steps proposed by the learned potential PET-MAD (12 atoms): 63 s on 8 vCPUs (AMD EPYC).", "HSE06 single points, with a search for lower electronic states (168 atoms): 8,937 s on 16 vCPUs (AMD EPYC 9R45)."]}